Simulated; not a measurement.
{"material": "amorphous Ta₀.₆Hf₀.₄O₂.₃ on GaN", "family": "amorphous insulators on GaN and silicon carbide", "design": {"channel": "GaN", "host": "Ta", "guest": "Hf", "share": 0.4, "nitrogen": 0}, "what": "one periodic stack of amorphous Ta₀.₆Hf₀.₄O₂.₃ and GaN(0001), with two interfaces", "formula": "Ga120Hf12Ta18H18N120O78", "method": "Quenched from the melt with the learned potential PET-MAD, and partly relaxed in r²SCAN with the channel's inner planes held. The barriers use this stack's line-up, HSE06 edges for the channel, and dielectric-dependent PBE0 edges for the vibrating glass. The channel is two mirrored halves, whose backs are capped with hydrogen and face each other across a gap.", "check_against_measurements": {"summary": "Barriers for holes were compared with 18 photoemission values from three groups, mostly of simple oxides on GaN. A change of insulator within one group's values was 0.63 eV off, against 1.03 eV for predicting no change, but among the metal oxides alone it was hardly better than predicting no change. Barriers for electrons failed the same check (1.6 eV off, no better than no change), and oxynitrides, the interface's own dipole and the other properties are unchecked.", "properties": {"barrier for holes": {"bar": "missed, with an error in a change of 0.63 eV, where 0.5 was allowed and predicting no change gives 1.03", "least_change_taken_as_resolved": "0.65 eV"}}, "failed": {"barrier for electrons": "an error in a change of 1.63 eV, against a bar of 0.50 and 1.60 for predicting no change"}}, "known_limit": "Against 12 measured cases on GaN and SiC, ten of this method's conduction edges were within about 0.8 eV, as often high as low. MgO's was about 3 eV too low, and that of an oxide of Al and Ti 1.5 eV too high. So a change in the barrier for electrons between insulators was no better than predicting none.", "caveats": ["By our own rule, a cell is partly crystallised if its cations' strongest Bragg peak is over half a perfect crystal's. Glassy ones have 0.15 to 0.4 of it, and some lie between.", "The hybrid's gaps of these glasses can miss those of real films by about 2 eV either way. Silica's is 9.9 eV against a measured 8.9 (Afanas'ev and Stesmans, 2000), and MgO's barriers on GaN are 2.3 eV for holes and 0.1 for electrons, against a measured 1.2 and 2.8 (Supardan and colleagues, 2019)."], "against_photoemission": "This very pair wasn't compared. In the check's Ta₂O₅ on GaN, the insulator's conduction edge over the channel's valence edge is 0.78 eV above one group's measured value, and the barrier for holes is 0.44 eV above one group's measured value. This design may miss by another amount.", "quench_ps": 13.8, "partly_crystallised": false, "strongest_bragg_peak_of_the_cations": 0.339, "barriers_ev": {"electrons": 1.47, "holes": 1.005}, "r2scan_gap_at_one_k_point_ev": 2.43, "largest_force_left_ev_angstrom": 0.12, "structure_from_learned_potential": {"lattice_angstrom": [[9.567, 5.524, 0.0], [-9.567, 5.524, 0.0], [0.0, 0.0, 44.911]], "sites_fractional": [["Ga", 0.0016, 0.5051, 0.6244], ["Ga", 0.1666, 0.8376, 0.6254], ["Ga", 0.0044, 0.0118, 0.6253], ["Ga", 0.168, 0.3415, 0.6223], ["Ga", 0.3335, 0.6755, 0.6195], ["Ga", 0.3303, 0.1748, 0.627], ["Ga", 0.5022, 0.506, 0.6244], ["Ga", 0.6632, 0.8367, 0.6241], ["Ga", 0.499, 0.0083, 0.6266], ["Ga", 0.6622, 0.3331, 0.6241], ["Ga", 0.8355, 0.6716, 0.6269], ["Ga", 0.8304, 0.1719, 0.6226], ["N", 0.1635, 0.6717, 0.6087], ["N", 0.3319, 0.0072, 0.612], ["N", 0.1681, 0.1744, 0.6101], ["N", 0.3369, 0.5074, 0.6094], ["N", 0.5017, 0.844, 0.6096], ["N", 0.496, 0.3376, 0.6103], ["N", 0.6703, 0.6725, 0.6112], ["N", 0.8337, 0.0021, 0.6106], ["N", 0.6623, 0.1677, 0.6092], ["N", 0.8322, 0.5025, 0.6117], ["N", 0.9999, 0.8411, 0.6118], ["N", 0.0001, 0.3391, 0.6098], ["Ga", 0.1653, 0.6673, 0.566], ["Ga", 0.3335, 0.0012, 0.5679], ["Ga", 0.1673, 0.167, 0.5668], ["Ga", 0.3345, 0.5004, 0.5662], ["Ga", 0.5014, 0.8363, 0.5664], ["Ga", 0.4988, 0.3332, 0.5672], ["Ga", 0.6677, 0.6674, 0.5674], ["Ga", 0.8338, 0.9999, 0.5671], ["Ga", 0.6653, 0.1661, 0.5666], ["Ga", 0.8329, 0.5002, 0.5676], ["Ga", 0.9998, 0.8343, 0.5678], ["Ga", 0.9999, 0.3343, 0.5665], ["N", 0.0, 0.5, 0.5527], ["N", 0.1667, 0.8333, 0.5527], ["N", 0.0, 0.0, 0.5527], ["N", 0.1667, 0.3333, 0.5527], ["N", 0.3333, 0.6667, 0.5527], ["N", 0.3333, 0.1667, 0.5527], ["N", 0.5, 0.5, 0.5527], ["N", 0.6667, 0.8333, 0.5527], ["N", 0.5, 0.0, 0.5527], ["N", 0.6667, 0.3333, 0.5527], ["N", 0.8333, 0.6667, 0.5527], ["N", 0.8333, 0.1667, 0.5527], ["Ga", 0.0, 0.5, 0.5091], ["Ga", 0.1667, 0.8333, 0.5091], ["Ga", 0.0, 0.0, 0.5091], ["Ga", 0.1667, 0.3333, 0.5091], ["Ga", 0.3333, 0.6667, 0.5091], ["Ga", 0.3333, 0.1667, 0.5091], ["Ga", 0.5, 0.5, 0.5091], ["Ga", 0.6667, 0.8333, 0.5091], ["Ga", 0.5, 0.0, 0.5091], ["Ga", 0.6667, 0.3333, 0.5091], ["Ga", 0.8333, 0.6667, 0.5091], ["Ga", 0.8333, 0.1667, 0.5091], ["N", 0.1667, 0.6667, 0.4948], ["N", 0.3333, 1.0, 0.4948], ["N", 0.1667, 0.1667, 0.4948], ["N", 0.3333, 0.5, 0.4948], ["N", 0.5, 0.8333, 0.4948], ["N", 0.5, 0.3333, 0.4948], ["N", 0.6667, 0.6667, 0.4948], ["N", 0.8333, 1.0, 0.4948], ["N", 0.6667, 0.1667, 0.4948], ["N", 0.8333, 0.5, 0.4948], ["N", 0.0, 0.8333, 0.4948], ["N", 1.0, 0.3333, 0.4948], ["Ga", 0.1667, 0.6667, 0.4512], ["Ga", 0.3333, 1.0, 0.4512], ["Ga", 0.1667, 0.1667, 0.4512], ["Ga", 0.3333, 0.5, 0.4512], ["Ga", 0.5, 0.8333, 0.4512], ["Ga", 0.5, 0.3333, 0.4512], ["Ga", 0.6667, 0.6667, 0.4512], ["Ga", 0.8333, 1.0, 0.4512], ["Ga", 0.6667, 0.1667, 0.4512], ["Ga", 0.8333, 0.5, 0.4512], ["Ga", 0.0, 0.8333, 0.4512], ["Ga", 1.0, 0.3333, 0.4512], ["N", 0.0, 0.5, 0.437], ["N", 0.1667, 0.8333, 0.437], ["N", 0.0, 0.0, 0.437], ["N", 0.1667, 0.3333, 0.437], ["N", 0.3333, 0.6667, 0.437], ["N", 0.3333, 0.1667, 0.437], ["N", 0.5, 0.5, 0.437], ["N", 0.6667, 0.8333, 0.437], ["N", 0.5, 0.0, 0.437], ["N", 0.6667, 0.3333, 0.437], ["N", 0.8333, 0.6667, 0.437], ["N", 0.8333, 0.1667, 0.437], ["Ga", 0.0, 0.5, 0.3934], ["Ga", 0.1667, 0.8333, 0.3934], ["Ga", 0.0, 0.0, 0.3934], ["Ga", 0.1667, 0.3333, 0.3934], ["Ga", 0.3333, 0.6667, 0.3934], ["Ga", 0.3333, 0.1667, 0.3934], ["Ga", 0.5, 0.5, 0.3934], ["Ga", 0.6667, 0.8333, 0.3934], ["Ga", 0.5, 0.0, 0.3934], ["Ga", 0.6667, 0.3333, 0.3934], ["Ga", 0.8333, 0.6667, 0.3934], ["Ga", 0.8333, 0.1667, 0.3934], ["N", 0.1667, 0.6667, 0.3792], ["N", 0.3333, 1.0, 0.3792], ["N", 0.1667, 0.1667, 0.3792], ["N", 0.3333, 0.5, 0.3792], ["N", 0.5, 0.8333, 0.3792], ["N", 0.5, 0.3333, 0.3792], ["N", 0.6667, 0.6667, 0.3792], ["N", 0.8333, 1.0, 0.3792], ["N", 0.6667, 0.1667, 0.3792], ["N", 0.8333, 0.5, 0.3792], ["N", 0.0, 0.8333, 0.3792], ["N", 1.0, 0.3333, 0.3792], ["H", 0.3333, 1.0, 0.3565], ["H", 0.1667, 0.1667, 0.3565], ["H", 0.3333, 0.5, 0.3565], ["H", 0.5, 0.8333, 0.3565], ["H", 0.6667, 0.6667, 0.3565], ["H", 0.6667, 0.1667, 0.3565], ["H", 0.8333, 0.5, 0.3565], ["H", 0.0, 0.8333, 0.3565], ["H", 1.0, 0.3333, 0.3565], ["Ga", 0.0063, 0.5022, 0.0021], ["Ga", 0.1704, 0.8291, 0.9991], ["Ga", 0.99, 0.991, 0.9975], ["Ga", 0.1615, 0.3278, 0.0004], ["Ga", 0.3337, 0.6614, 0.002], ["Ga", 0.3213, 0.1557, 0.9969], ["Ga", 0.5013, 0.496, 0.0025], ["Ga", 0.66, 0.8295, 0.9996], ["Ga", 0.497, 0.0058, 0.0029], ["Ga", 0.6665, 0.3304, 0.0016], ["Ga", 0.8335, 0.663, 0.0018], ["Ga", 0.8287, 0.1646, 0.9984], ["N", 0.1707, 0.6673, 0.0157], ["N", 0.3253, 0.9966, 0.0151], ["N", 0.157, 0.1579, 0.0136], ["N", 0.3314, 0.4936, 0.0151], ["N", 0.4964, 0.8348, 0.0144], ["N", 0.4933, 0.3227, 0.0132], ["N", 0.6697, 0.6685, 0.0152], ["N", 0.829, 0.9976, 0.013], ["N", 0.6693, 0.1669, 0.016], ["N", 0.8345, 0.4985, 0.0152], ["N", 0.0027, 0.832, 0.0126], ["N", 0.9946, 0.3298, 0.0141], ["Ga", 0.1675, 0.6676, 0.0585], ["Ga", 0.3316, 1.0, 0.0579], ["Ga", 0.1655, 0.1649, 0.057], ["Ga", 0.3325, 0.4987, 0.0583], ["Ga", 0.4999, 0.8338, 0.058], ["Ga", 0.4983, 0.3305, 0.0573], ["Ga", 0.6676, 0.6677, 0.0583], ["Ga", 0.8335, 0.0003, 0.057], ["Ga", 0.6682, 0.167, 0.0586], ["Ga", 0.8336, 0.4998, 0.0584], ["Ga", 0.0014, 0.8345, 0.0571], ["Ga", 0.9988, 0.3321, 0.0576], ["N", 0.0, 0.5, 0.0721], ["N", 0.1667, 0.8333, 0.0721], ["N", 0.0, 0.0, 0.0721], ["N", 0.1667, 0.3333, 0.0721], ["N", 0.3333, 0.6667, 0.0721], ["N", 0.3333, 0.1667, 0.0721], ["N", 0.5, 0.5, 0.0721], ["N", 0.6667, 0.8333, 0.0721], ["N", 0.5, 0.0, 0.0721], ["N", 0.6667, 0.3333, 0.0721], ["N", 0.8333, 0.6667, 0.0721], ["N", 0.8333, 0.1667, 0.0721], ["Ga", 0.0, 0.5, 0.1157], ["Ga", 0.1667, 0.8333, 0.1157], ["Ga", 0.0, 0.0, 0.1157], ["Ga", 0.1667, 0.3333, 0.1157], ["Ga", 0.3333, 0.6667, 0.1157], ["Ga", 0.3333, 0.1667, 0.1157], ["Ga", 0.5, 0.5, 0.1157], ["Ga", 0.6667, 0.8333, 0.1157], ["Ga", 0.5, 0.0, 0.1157], ["Ga", 0.6667, 0.3333, 0.1157], ["Ga", 0.8333, 0.6667, 0.1157], ["Ga", 0.8333, 0.1667, 0.1157], ["N", 0.1667, 0.6667, 0.1299], ["N", 0.3333, 1.0, 0.1299], ["N", 0.1667, 0.1667, 0.1299], ["N", 0.3333, 0.5, 0.1299], ["N", 0.5, 0.8333, 0.1299], ["N", 0.5, 0.3333, 0.1299], ["N", 0.6667, 0.6667, 0.1299], ["N", 0.8333, 1.0, 0.1299], ["N", 0.6667, 0.1667, 0.1299], ["N", 0.8333, 0.5, 0.1299], ["N", 0.0, 0.8333, 0.1299], ["N", 1.0, 0.3333, 0.1299], ["Ga", 0.1667, 0.6667, 0.1735], ["Ga", 0.3333, 1.0, 0.1735], ["Ga", 0.1667, 0.1667, 0.1735], ["Ga", 0.3333, 0.5, 0.1735], ["Ga", 0.5, 0.8333, 0.1735], ["Ga", 0.5, 0.3333, 0.1735], ["Ga", 0.6667, 0.6667, 0.1735], ["Ga", 0.8333, 1.0, 0.1735], ["Ga", 0.6667, 0.1667, 0.1735], ["Ga", 0.8333, 0.5, 0.1735], ["Ga", 0.0, 0.8333, 0.1735], ["Ga", 1.0, 0.3333, 0.1735], ["N", 0.0, 0.5, 0.1877], ["N", 0.1667, 0.8333, 0.1877], ["N", 0.0, 0.0, 0.1877], ["N", 0.1667, 0.3333, 0.1877], ["N", 0.3333, 0.6667, 0.1877], ["N", 0.3333, 0.1667, 0.1877], ["N", 0.5, 0.5, 0.1877], ["N", 0.6667, 0.8333, 0.1877], ["N", 0.5, 0.0, 0.1877], ["N", 0.6667, 0.3333, 0.1877], ["N", 0.8333, 0.6667, 0.1877], ["N", 0.8333, 0.1667, 0.1877], ["Ga", 0.0, 0.5, 0.2313], ["Ga", 0.1667, 0.8333, 0.2313], ["Ga", 0.0, 0.0, 0.2313], ["Ga", 0.1667, 0.3333, 0.2313], ["Ga", 0.3333, 0.6667, 0.2313], ["Ga", 0.3333, 0.1667, 0.2313], ["Ga", 0.5, 0.5, 0.2313], ["Ga", 0.6667, 0.8333, 0.2313], ["Ga", 0.5, 0.0, 0.2313], ["Ga", 0.6667, 0.3333, 0.2313], ["Ga", 0.8333, 0.6667, 0.2313], ["Ga", 0.8333, 0.1667, 0.2313], ["N", 0.1667, 0.6667, 0.2456], ["N", 0.3333, 1.0, 0.2456], ["N", 0.1667, 0.1667, 0.2456], ["N", 0.3333, 0.5, 0.2456], ["N", 0.5, 0.8333, 0.2456], ["N", 0.5, 0.3333, 0.2456], ["N", 0.6667, 0.6667, 0.2456], ["N", 0.8333, 1.0, 0.2456], ["N", 0.6667, 0.1667, 0.2456], ["N", 0.8333, 0.5, 0.2456], ["N", 0.0, 0.8333, 0.2456], ["N", 1.0, 0.3333, 0.2456], ["H", 0.3333, 1.0, 0.2683], ["H", 0.1667, 0.1667, 0.2683], ["H", 0.3333, 0.5, 0.2683], ["H", 0.5, 0.8333, 0.2683], ["H", 0.6667, 0.6667, 0.2683], ["H", 0.6667, 0.1667, 0.2683], ["H", 0.8333, 0.5, 0.2683], ["H", 0.0, 0.8333, 0.2683], ["H", 1.0, 0.3333, 0.2683], ["O", 0.7363, 0.0589, 0.8292], ["O", 0.8448, 0.8892, 0.7186], ["Ta", 0.0088, 0.6876, 0.6919], ["O", 0.0577, 0.8819, 0.9114], ["Ta", 0.3852, 0.5986, 0.8219], ["O", 0.6975, 0.3074, 0.839], ["O", 0.3864, 0.6907, 0.908], ["O", 0.6599, 0.9873, 0.7111], ["O", 0.6074, 0.641, 0.7376], ["O", 0.0841, 0.4958, 0.7635], ["O", 0.7115, 0.7526, 0.9149], ["Ta", 0.7372, 0.3848, 0.738], ["O", 0.3112, 0.4134, 0.8018], ["O", 0.7871, 0.1387, 0.9569], ["Ta", 0.0083, 0.3124, 0.75], ["O", 0.1773, 0.6611, 0.7121], ["O", 0.8622, 0.7899, 0.7826], ["O", 0.339, 0.3406, 0.7128], ["O", 0.4285, 0.8525, 0.7355], ["Ta", 0.7693, 0.7284, 0.8204], ["O", 0.1293, 0.3061, 0.9609], ["O", 0.61, 0.2811, 0.6619], ["Hf", 0.5988, 0.0312, 0.7507], ["O", 0.5908, 0.6752, 0.81], ["O", 0.7232, 0.456, 0.7716], ["O", 0.3337, 0.0337, 0.7248], ["Hf", 0.4716, 0.1688, 0.6904], ["O", 0.4227, 0.5035, 0.8567], ["O", 0.0619, 0.2294, 0.7775], ["Hf", 0.152, 0.2394, 0.9233], ["O", 0.0186, 0.0668, 0.6664], ["Hf", 0.8819, 0.0715, 0.8607], ["Ta", 0.0703, 0.4472, 0.869], ["Hf", 0.8242, 0.0228, 0.686], ["O", 0.3629, 0.6821, 0.7874], ["O", 0.0493, 0.5415, 0.9616], ["Ta", 0.1806, 0.9678, 0.7475], ["O", 0.8943, 0.5166, 0.717], ["Ta", 0.6178, 0.1726, 0.9352], ["O", 0.9552, 0.5295, 0.8596], ["Ta", 0.234, 0.6923, 0.9325], ["O", 0.4959, 0.0952, 0.9677], ["Ta", 0.7652, 0.4487, 0.8686], ["O", 0.2118, 0.828, 0.9575], ["O", 0.2467, 0.1581, 0.8968], ["Hf", 0.4828, 0.8352, 0.6914], ["O", 0.3309, 0.2371, 0.8396], ["O", 0.4655, 0.9917, 0.6693], ["O", 0.1514, 0.3644, 0.8924], ["O", 0.1847, 0.3705, 0.6636], ["Ta", 0.611, 0.1191, 0.8273], ["Hf", 0.2438, 0.6952, 0.757], ["O", 0.5762, 0.3914, 0.8819], ["O", 0.7596, 0.5842, 0.8429], ["Ta", 0.7509, 0.8101, 0.752], ["O", 0.9085, 0.922, 0.9569], ["O", 0.4817, 0.0251, 0.8566], ["O", 0.6991, 0.9321, 0.7674], ["O", 0.523, 0.5223, 0.6652], ["O", 0.5812, 0.9934, 0.923], ["O", 0.3028, 0.8569, 0.9058], ["Ta", 0.151, 0.214, 0.6959], ["O", 0.472, 0.1552, 0.9128], ["O", 0.0399, 0.8143, 0.7229], ["O", 0.0548, 0.1417, 0.8349], ["O", 0.3063, 0.1771, 0.669], ["O", 0.1469, 0.8136, 0.6656], ["Ta", 0.3941, 0.3457, 0.8766], ["O", 0.3336, 0.6904, 0.6604], ["O", 0.6219, 0.8177, 0.9592], ["O", 0.6001, 0.4069, 0.7133], ["O", 0.9636, 0.1774, 0.7138], ["Hf", 0.4835, 0.8746, 0.8824], ["O", 0.7196, 0.3509, 0.9609], ["O", 0.8728, 0.6533, 0.9602], ["O", 0.8612, 0.6682, 0.6678], ["Hf", 0.2664, 0.0148, 0.923], ["O", 0.8409, 0.599, 0.9053], ["Hf", 0.7577, 0.974, 0.93], ["O", 0.9237, 0.2731, 0.8602], ["O", 0.1907, 0.8271, 0.771], ["O", 0.7707, 0.3294, 0.9059], ["O", 0.8444, 0.876, 0.8453], ["O", 0.1534, 0.3988, 0.7176], ["Ta", 0.2026, 0.5368, 0.6861], ["O", 0.4009, 0.6202, 0.7054], ["O", 0.8134, 0.2542, 0.7537], ["O", 0.595, 0.1856, 0.7265], ["Ta", 0.2033, 0.2193, 0.8084], ["O", 0.0413, 0.5275, 0.6658], ["O", 0.3772, 0.4193, 0.9158], ["Ta", 0.8847, 0.7746, 0.9283], ["O", 0.6478, 0.8478, 0.6656], ["O", 0.2468, 0.1163, 0.9577], ["Hf", 0.5013, 0.6223, 0.9342], ["O", 0.211, 0.0886, 0.7818], ["O", 0.4444, 0.7577, 0.8471], ["Hf", 0.8835, 0.4902, 0.9357], ["O", 0.1925, 0.5208, 0.8378], ["O", 0.8166, 0.1633, 0.6622], ["O", 0.6975, 0.9502, 0.8846], ["O", 0.1297, 0.0895, 0.7249], ["O", 0.3369, 0.6406, 0.9604], ["O", 0.5352, 0.0764, 0.7893], ["Ta", 0.5013, 0.5065, 0.7057], ["O", 0.0827, 0.5592, 0.9083], ["O", 0.9493, 0.0915, 0.9068], ["O", 0.5398, 0.523, 0.9635]]}, "structure_after_r2scan": {"lattice_angstrom": [[9.567, 5.524, 0.0], [-9.567, 5.524, 0.0], [0.0, 0.0, 44.911]], "sites_fractional": [["Ga", 0.0036, 0.5012, 0.6247], ["Ga", 0.1674, 0.8339, 0.6258], ["Ga", 0.0051, 0.0081, 0.6252], ["Ga", 0.1694, 0.3376, 0.6222], ["Ga", 0.3335, 0.6711, 0.6198], ["Ga", 0.3302, 0.1695, 0.6262], ["Ga", 0.5037, 0.5036, 0.6246], ["Ga", 0.665, 0.8335, 0.6241], ["Ga", 0.4989, 0.0023, 0.6258], ["Ga", 0.6606, 0.3289, 0.6258], ["Ga", 0.8371, 0.6669, 0.6273], ["Ga", 0.8322, 0.1703, 0.623], ["N", 0.1646, 0.6689, 0.6089], ["N", 0.3325, 0.0029, 0.6117], ["N", 0.1684, 0.1706, 0.6097], ["N", 0.3382, 0.5043, 0.6093], ["N", 0.5024, 0.8395, 0.6096], ["N", 0.4965, 0.3346, 0.6106], ["N", 0.6725, 0.6698, 0.6113], ["N", 0.8346, 0.0001, 0.6107], ["N", 0.6627, 0.1654, 0.6098], ["N", 0.8321, 0.4971, 0.6123], ["N", 0.0009, 0.8375, 0.6121], ["N", 0.0021, 0.3363, 0.6097], ["Ga", 0.1654, 0.6671, 0.5662], ["Ga", 0.3333, 0.0005, 0.5678], ["Ga", 0.1672, 0.1667, 0.5666], ["Ga", 0.3346, 0.5001, 0.5662], ["Ga", 0.5014, 0.8357, 0.5664], ["Ga", 0.4992, 0.3331, 0.5674], ["Ga", 0.6681, 0.6671, 0.5675], ["Ga", 0.8339, 0.9998, 0.5672], ["Ga", 0.6654, 0.1663, 0.5669], ["Ga", 0.8327, 0.4993, 0.568], ["Ga", 0.9999, 0.8338, 0.568], ["Ga", 0.0002, 0.3341, 0.5665], ["N", 0.0, 0.5, 0.5527], ["N", 0.1667, 0.8333, 0.5527], ["N", 0.0, 0.0, 0.5527], ["N", 0.1667, 0.3333, 0.5527], ["N", 0.3333, 0.6667, 0.5527], ["N", 0.3333, 0.1667, 0.5527], ["N", 0.5, 0.5, 0.5527], ["N", 0.6667, 0.8333, 0.5527], ["N", 0.5, 0.0, 0.5527], ["N", 0.6667, 0.3333, 0.5527], ["N", 0.8333, 0.6667, 0.5527], ["N", 0.8333, 0.1667, 0.5527], ["Ga", 0.0, 0.5, 0.5091], ["Ga", 0.1667, 0.8333, 0.5091], ["Ga", 0.0, 0.0, 0.5091], ["Ga", 0.1667, 0.3333, 0.5091], ["Ga", 0.3333, 0.6667, 0.5091], ["Ga", 0.3333, 0.1667, 0.5091], ["Ga", 0.5, 0.5, 0.5091], ["Ga", 0.6667, 0.8333, 0.5091], ["Ga", 0.5, 0.0, 0.5091], ["Ga", 0.6667, 0.3333, 0.5091], ["Ga", 0.8333, 0.6667, 0.5091], ["Ga", 0.8333, 0.1667, 0.5091], ["N", 0.1667, 0.6667, 0.4948], ["N", 0.3333, 1.0, 0.4948], ["N", 0.1667, 0.1667, 0.4948], ["N", 0.3333, 0.5, 0.4948], ["N", 0.5, 0.8333, 0.4948], ["N", 0.5, 0.3333, 0.4948], ["N", 0.6667, 0.6667, 0.4948], ["N", 0.8333, 1.0, 0.4948], ["N", 0.6667, 0.1667, 0.4948], ["N", 0.8333, 0.5, 0.4948], ["N", 0.0, 0.8333, 0.4948], ["N", 1.0, 0.3333, 0.4948], ["Ga", 0.1667, 0.6667, 0.4512], ["Ga", 0.3333, 1.0, 0.4512], ["Ga", 0.1667, 0.1667, 0.4512], ["Ga", 0.3333, 0.5, 0.4512], ["Ga", 0.5, 0.8333, 0.4512], ["Ga", 0.5, 0.3333, 0.4512], ["Ga", 0.6667, 0.6667, 0.4512], ["Ga", 0.8333, 1.0, 0.4512], ["Ga", 0.6667, 0.1667, 0.4512], ["Ga", 0.8333, 0.5, 0.4512], ["Ga", 0.0, 0.8333, 0.4512], ["Ga", 1.0, 0.3333, 0.4512], ["N", 0.0, 0.5, 0.437], ["N", 0.1667, 0.8333, 0.437], ["N", 0.0, 0.0, 0.437], ["N", 0.1667, 0.3333, 0.437], ["N", 0.3333, 0.6667, 0.437], ["N", 0.3333, 0.1667, 0.437], ["N", 0.5, 0.5, 0.437], ["N", 0.6667, 0.8333, 0.437], ["N", 0.5, 0.0, 0.437], ["N", 0.6667, 0.3333, 0.437], ["N", 0.8333, 0.6667, 0.437], ["N", 0.8333, 0.1667, 0.437], ["Ga", 0.0, 0.5, 0.3934], ["Ga", 0.1667, 0.8333, 0.3934], ["Ga", 0.0, 0.0, 0.3934], ["Ga", 0.1667, 0.3333, 0.3934], ["Ga", 0.3333, 0.6667, 0.3934], ["Ga", 0.3333, 0.1667, 0.3934], ["Ga", 0.5, 0.5, 0.3934], ["Ga", 0.6667, 0.8333, 0.3934], ["Ga", 0.5, 0.0, 0.3934], ["Ga", 0.6667, 0.3333, 0.3934], ["Ga", 0.8333, 0.6667, 0.3934], ["Ga", 0.8333, 0.1667, 0.3934], ["N", 0.1667, 0.6667, 0.3792], ["N", 0.3333, 1.0, 0.3792], ["N", 0.1667, 0.1667, 0.3792], ["N", 0.3333, 0.5, 0.3792], ["N", 0.5, 0.8333, 0.3792], ["N", 0.5, 0.3333, 0.3792], ["N", 0.6667, 0.6667, 0.3792], ["N", 0.8333, 1.0, 0.3792], ["N", 0.6667, 0.1667, 0.3792], ["N", 0.8333, 0.5, 0.3792], ["N", 0.0, 0.8333, 0.3792], ["N", 1.0, 0.3333, 0.3792], ["H", 0.3333, 1.0, 0.3565], ["H", 0.1667, 0.1667, 0.3565], ["H", 0.3333, 0.5, 0.3565], ["H", 0.5, 0.8333, 0.3565], ["H", 0.6667, 0.6667, 0.3565], ["H", 0.6667, 0.1667, 0.3565], ["H", 0.8333, 0.5, 0.3565], ["H", 0.0, 0.8333, 0.3565], ["H", 1.0, 0.3333, 0.3565], ["Ga", 0.008, 0.5022, 0.0021], ["Ga", 0.173, 0.8297, 0.9992], ["Ga", 0.9921, 0.9918, 0.9974], ["Ga", 0.1621, 0.3271, 0.0006], ["Ga", 0.3353, 0.6612, 0.0015], ["Ga", 0.3224, 0.1575, 0.9975], ["Ga", 0.5029, 0.4968, 0.0022], ["Ga", 0.6618, 0.8309, 0.9988], ["Ga", 0.4983, 0.0063, 0.0011], ["Ga", 0.6697, 0.3325, 0.0012], ["Ga", 0.836, 0.6644, 0.0016], ["Ga", 0.8303, 0.1645, 0.9979], ["N", 0.173, 0.6676, 0.0157], ["N", 0.329, 0.9983, 0.0148], ["N", 0.1585, 0.1579, 0.014], ["N", 0.3328, 0.4936, 0.0149], ["N", 0.498, 0.8355, 0.0137], ["N", 0.4963, 0.3241, 0.0131], ["N", 0.6715, 0.6698, 0.0148], ["N", 0.8303, 0.9978, 0.0129], ["N", 0.6691, 0.1669, 0.0151], ["N", 0.8366, 0.4996, 0.0151], ["N", 0.0051, 0.8326, 0.0128], ["N", 0.9956, 0.3296, 0.0143], ["Ga", 0.1678, 0.6677, 0.0585], ["Ga", 0.3324, 0.0001, 0.0577], ["Ga", 0.1654, 0.1649, 0.0572], ["Ga", 0.3326, 0.4987, 0.0581], ["Ga", 0.5001, 0.8342, 0.0575], ["Ga", 0.4987, 0.3307, 0.0573], ["Ga", 0.6679, 0.6681, 0.058], ["Ga", 0.8334, 0.0002, 0.0568], ["Ga", 0.6678, 0.1667, 0.058], ["Ga", 0.8337, 0.4999, 0.0583], ["Ga", 0.0017, 0.8346, 0.0571], ["Ga", 0.9987, 0.3319, 0.0576], ["N", 0.0, 0.5, 0.0721], ["N", 0.1667, 0.8333, 0.0721], ["N", 0.0, 0.0, 0.0721], ["N", 0.1667, 0.3333, 0.0721], ["N", 0.3333, 0.6667, 0.0721], ["N", 0.3333, 0.1667, 0.0721], ["N", 0.5, 0.5, 0.0721], ["N", 0.6667, 0.8333, 0.0721], ["N", 0.5, 0.0, 0.0721], ["N", 0.6667, 0.3333, 0.0721], ["N", 0.8333, 0.6667, 0.0721], ["N", 0.8333, 0.1667, 0.0721], ["Ga", 0.0, 0.5, 0.1157], ["Ga", 0.1667, 0.8333, 0.1157], ["Ga", 0.0, 0.0, 0.1157], ["Ga", 0.1667, 0.3333, 0.1157], ["Ga", 0.3333, 0.6667, 0.1157], ["Ga", 0.3333, 0.1667, 0.1157], ["Ga", 0.5, 0.5, 0.1157], ["Ga", 0.6667, 0.8333, 0.1157], ["Ga", 0.5, 0.0, 0.1157], ["Ga", 0.6667, 0.3333, 0.1157], ["Ga", 0.8333, 0.6667, 0.1157], ["Ga", 0.8333, 0.1667, 0.1157], ["N", 0.1667, 0.6667, 0.1299], ["N", 0.3333, 1.0, 0.1299], ["N", 0.1667, 0.1667, 0.1299], ["N", 0.3333, 0.5, 0.1299], ["N", 0.5, 0.8333, 0.1299], ["N", 0.5, 0.3333, 0.1299], ["N", 0.6667, 0.6667, 0.1299], ["N", 0.8333, 1.0, 0.1299], ["N", 0.6667, 0.1667, 0.1299], ["N", 0.8333, 0.5, 0.1299], ["N", 0.0, 0.8333, 0.1299], ["N", 1.0, 0.3333, 0.1299], ["Ga", 0.1667, 0.6667, 0.1735], ["Ga", 0.3333, 1.0, 0.1735], ["Ga", 0.1667, 0.1667, 0.1735], ["Ga", 0.3333, 0.5, 0.1735], ["Ga", 0.5, 0.8333, 0.1735], ["Ga", 0.5, 0.3333, 0.1735], ["Ga", 0.6667, 0.6667, 0.1735], ["Ga", 0.8333, 1.0, 0.1735], ["Ga", 0.6667, 0.1667, 0.1735], ["Ga", 0.8333, 0.5, 0.1735], ["Ga", 0.0, 0.8333, 0.1735], ["Ga", 1.0, 0.3333, 0.1735], ["N", 0.0, 0.5, 0.1877], ["N", 0.1667, 0.8333, 0.1877], ["N", 0.0, 0.0, 0.1877], ["N", 0.1667, 0.3333, 0.1877], ["N", 0.3333, 0.6667, 0.1877], ["N", 0.3333, 0.1667, 0.1877], ["N", 0.5, 0.5, 0.1877], ["N", 0.6667, 0.8333, 0.1877], ["N", 0.5, 0.0, 0.1877], ["N", 0.6667, 0.3333, 0.1877], ["N", 0.8333, 0.6667, 0.1877], ["N", 0.8333, 0.1667, 0.1877], ["Ga", 0.0, 0.5, 0.2313], ["Ga", 0.1667, 0.8333, 0.2313], ["Ga", 0.0, 0.0, 0.2313], ["Ga", 0.1667, 0.3333, 0.2313], ["Ga", 0.3333, 0.6667, 0.2313], ["Ga", 0.3333, 0.1667, 0.2313], ["Ga", 0.5, 0.5, 0.2313], ["Ga", 0.6667, 0.8333, 0.2313], ["Ga", 0.5, 0.0, 0.2313], ["Ga", 0.6667, 0.3333, 0.2313], ["Ga", 0.8333, 0.6667, 0.2313], ["Ga", 0.8333, 0.1667, 0.2313], ["N", 0.1667, 0.6667, 0.2456], ["N", 0.3333, 1.0, 0.2456], ["N", 0.1667, 0.1667, 0.2456], ["N", 0.3333, 0.5, 0.2456], ["N", 0.5, 0.8333, 0.2456], ["N", 0.5, 0.3333, 0.2456], ["N", 0.6667, 0.6667, 0.2456], ["N", 0.8333, 1.0, 0.2456], ["N", 0.6667, 0.1667, 0.2456], ["N", 0.8333, 0.5, 0.2456], ["N", 0.0, 0.8333, 0.2456], ["N", 1.0, 0.3333, 0.2456], ["H", 0.3333, 1.0, 0.2683], ["H", 0.1667, 0.1667, 0.2683], ["H", 0.3333, 0.5, 0.2683], ["H", 0.5, 0.8333, 0.2683], ["H", 0.6667, 0.6667, 0.2683], ["H", 0.6667, 0.1667, 0.2683], ["H", 0.8333, 0.5, 0.2683], ["H", 0.0, 0.8333, 0.2683], ["H", 1.0, 0.3333, 0.2683], ["O", 0.7477, 0.0633, 0.8284], ["O", 0.8375, 0.8771, 0.7163], ["Ta", 0.016, 0.6763, 0.6918], ["O", 0.0726, 0.8873, 0.9136], ["Ta", 0.3945, 0.5846, 0.8225], ["O", 0.7045, 0.3069, 0.8405], ["O", 0.3976, 0.6931, 0.9078], ["O", 0.6608, 0.9934, 0.7094], ["O", 0.598, 0.6399, 0.7396], ["O", 0.0954, 0.4823, 0.7626], ["O", 0.7198, 0.7512, 0.9154], ["Ta", 0.7522, 0.3833, 0.7378], ["O", 0.3259, 0.3993, 0.8018], ["O", 0.7899, 0.1375, 0.9567], ["Ta", 0.0163, 0.2974, 0.7501], ["O", 0.1887, 0.6543, 0.7119], ["O", 0.8703, 0.7902, 0.7801], ["O", 0.362, 0.3231, 0.7105], ["O", 0.439, 0.8424, 0.736], ["Ta", 0.7842, 0.7298, 0.8185], ["O", 0.1288, 0.2971, 0.9615], ["O", 0.5984, 0.2734, 0.6634], ["Hf", 0.6048, 0.033, 0.7498], ["O", 0.6008, 0.6678, 0.8108], ["O", 0.7495, 0.4518, 0.7726], ["O", 0.3343, 0.0097, 0.7258], ["Hf", 0.4599, 0.1436, 0.6901], ["O", 0.42, 0.4811, 0.8572], ["O", 0.0707, 0.2162, 0.7778], ["Hf", 0.1604, 0.2408, 0.9235], ["O", 0.0192, 0.0592, 0.6661], ["Hf", 0.8902, 0.0694, 0.8599], ["Ta", 0.0787, 0.4464, 0.8691], ["Hf", 0.8282, 0.0233, 0.6858], ["O", 0.3688, 0.6651, 0.7879], ["O", 0.0534, 0.5375, 0.962], ["Ta", 0.1803, 0.9484, 0.7485], ["O", 0.9142, 0.5029, 0.7161], ["Ta", 0.6262, 0.1803, 0.9334], ["O", 0.9726, 0.5351, 0.8592], ["Ta", 0.2448, 0.6964, 0.9322], ["O", 0.4934, 0.0817, 0.964], ["Ta", 0.7821, 0.4573, 0.8679], ["O", 0.2183, 0.8267, 0.958], ["O", 0.2505, 0.1535, 0.8971], ["Hf", 0.4863, 0.8259, 0.6916], ["O", 0.349, 0.2238, 0.8403], ["O", 0.4639, 0.9793, 0.6685], ["O", 0.1518, 0.3758, 0.8974], ["O", 0.1916, 0.3607, 0.6634], ["Ta", 0.6207, 0.1214, 0.8266], ["Hf", 0.255, 0.6831, 0.7571], ["O", 0.6021, 0.4162, 0.8829], ["O", 0.7849, 0.5893, 0.8404], ["Ta", 0.7506, 0.8069, 0.751], ["O", 0.9128, 0.9224, 0.9574], ["O", 0.4893, 0.0183, 0.8548], ["O", 0.7043, 0.9338, 0.7662], ["O", 0.5315, 0.5215, 0.6652], ["O", 0.6025, 0.0118, 0.9183], ["O", 0.322, 0.865, 0.9066], ["Ta", 0.1613, 0.2019, 0.6957], ["O", 0.4833, 0.1748, 0.911], ["O", 0.0389, 0.7988, 0.7235], ["O", 0.0734, 0.1471, 0.8368], ["O", 0.2973, 0.1545, 0.668], ["O", 0.1547, 0.8078, 0.6661], ["Ta", 0.4108, 0.333, 0.878], ["O", 0.3404, 0.679, 0.6605], ["O", 0.6246, 0.8206, 0.9582], ["O", 0.6442, 0.4488, 0.7153], ["O", 0.9725, 0.1665, 0.714], ["Hf", 0.4949, 0.8719, 0.8807], ["O", 0.7236, 0.3518, 0.9606], ["O", 0.8778, 0.6537, 0.9604], ["O", 0.869, 0.6566, 0.6677], ["Hf", 0.2814, 0.0185, 0.9243], ["O", 0.8587, 0.6068, 0.9048], ["Hf", 0.7663, 0.9765, 0.929], ["O", 0.9334, 0.2715, 0.8608], ["O", 0.1965, 0.8102, 0.7713], ["O", 0.7838, 0.3355, 0.9056], ["O", 0.8588, 0.8798, 0.8428], ["O", 0.1691, 0.3826, 0.7179], ["Ta", 0.2102, 0.5249, 0.6868], ["O", 0.4037, 0.609, 0.7054], ["O", 0.8186, 0.2395, 0.7519], ["O", 0.5919, 0.1924, 0.7264], ["Ta", 0.2183, 0.2077, 0.8097], ["O", 0.0514, 0.5207, 0.6655], ["O", 0.3833, 0.4117, 0.9155], ["Ta", 0.8953, 0.777, 0.9284], ["O", 0.6522, 0.8455, 0.6655], ["O", 0.2555, 0.1198, 0.9581], ["Hf", 0.5094, 0.6224, 0.9333], ["O", 0.2138, 0.0709, 0.7827], ["O", 0.451, 0.7441, 0.8473], ["Hf", 0.8931, 0.4936, 0.9358], ["O", 0.2013, 0.5072, 0.8377], ["O", 0.8247, 0.1681, 0.6625], ["O", 0.7056, 0.9386, 0.8832], ["O", 0.1407, 0.0781, 0.7245], ["O", 0.3424, 0.6383, 0.9601], ["O", 0.5455, 0.0807, 0.7886], ["Ta", 0.5136, 0.5026, 0.7059], ["O", 0.093, 0.5704, 0.9082], ["O", 0.956, 0.0909, 0.9061], ["O", 0.5419, 0.522, 0.9633]]}, "definitions": "The barrier for holes is the channel's valence edge less the insulator's, and that for electrons is the insulator's conduction edge less the channel's. By our own rule, the glass's valence edge passes over one filled level for every 20 anions, which in oxides usually puts it 0.2 to 0.7 eV under the highest, and with nitrogen can put it further. Its conduction edge passes over up to as many empty levels that are spread over fewer than ten atoms.", "run_times": ["r²SCAN and HSE06 on the channel's crystal (4 atoms): 11 s on 16 vCPUs (Intel Xeon).", "melt, quench and vibrations of the glass with PET-MAD, 6 runs (99 atoms): 2,014 to 2,420 s each on 4 vCPUs (AMD EPYC).", "r²SCAN relaxation of the glass in the DFT code, 6 runs (99 atoms): 110 to 450 s each on 16 vCPUs (AMD EPYC, Intel Xeon).", "levels of the glass in the DFT code, once with HSE06 and twice with dielectric-dependent PBE0, 6 runs (99 atoms): 310 to 580 s each on 16 vCPUs (AMD EPYC, Intel Xeon).", "melt and quench of the insulator on the channel with PET-MAD, 10 runs (276 atoms): 1,112 to 1,823 s each on 16 vCPUs (AMD EPYC, Intel Xeon).", "r²SCAN relaxation of the stack in the DFT code, 10 runs (366 atoms): 374 to 1,353 s each on 16 vCPUs (AMD EPYC, Intel Xeon)."]}